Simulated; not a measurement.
{"material": "amorphous Al₅₁Hf₄₉ oxide", "family": "amorphous high-κ oxides", "design": {"base": "Al", "second": "Hf", "second_percent": 49, "third": null, "third_percent": 0, "fourth": null, "fourth_percent": 0, "nitrogen": 0}, "nominal_atomic_percent": {"Al": 18.58, "Hf": 17.85, "O": 63.57}, "method": "One cell of this glass, which learned potentials quenched from the melt and DFT then relaxed. One cell's values scatter about the glass's. Springs kept the hot anions from pairing. So fast a quench leaves more disorder than a real glass has, and the composition may really crystallise or unmix. VASP then calculated the cells in r²SCAN+rVV10 at one k-point, without spin. A learned potential proposes how the ions follow a strain or a field, and directions in which it slides are pinned. That can leave one cell's modulus a fifth too high. The moduli are Voigt's averages, an upper bound. Neighbours are counted within 1.32 times the cation's usual distance to its three nearest anions, and their means are over the cations. The mean bond length averages each kind of bond's median. The formation energy is from the elements' crystals and molecules, with no correction. The electrons' responses are plain r²SCAN's. The spectrum is of independent electrons on a finer mesh, with the empty bands raised by HSE06's shift. Tauc's line is fitted where α is 30,000 to 200,000 per cm, and no gap is given where it ends well below the cells' lowest transitions. The index is at 633 nm, from ε∞ in a finite field, with that spectrum's dispersion.", "check_against_measurements": {"summary": "Against measurements on dense films and bulk glasses of oxides and oxynitrides, this method's mean error, and its root-mean-square error in a change, were: density 1% low and 5% (45 cases); Young's modulus 18% low and 21% (29 cases); index 1% high and 3% (34 cases); dielectric constant κ 3% low and 37% (76 cases); Tauc gap 13% low and 23% (31 cases, and 1 with no value). Over amorphous materials of all sorts, they were 1% high and 2% for 50 bond lengths, and 1% high and 13% for 53 coordination numbers. No formation energy or thermal conductivity was compared.", "properties": {"density": {"bar": "met", "least_change_taken_as_resolved": "12%"}, "Young's modulus": {"bar": "missed, with an error in a change of 21% (23% among films), against a bar of 11% and 64% for predicting no change", "least_change_taken_as_resolved": "26%"}, "refractive index": {"bar": "missed, with an error in a change of 4.1% among films, against a bar of 3.5% and 19% for predicting no change", "least_change_taken_as_resolved": "7%"}, "dielectric constant κ": {"bar": "missed, with an error in a change of 37% (45% among films), against a bar of 15% and 90% for predicting no change", "least_change_taken_as_resolved": "57%"}, "Tauc gap": {"bar": "missed, with an error in a change of 23%, against a bar of 9% and 39% for predicting no change", "least_change_taken_as_resolved": "26%"}, "mean bond length": {"bar": "missed, with an error in a change of 2.7% among films, against a bar of 2% and 22% for predicting no change", "least_change_taken_as_resolved": "4%"}, "mean coordination number": {"bar": "missed, with an error in a change of 13% (15% among films), against a bar of 10% and 69% for predicting no change", "least_change_taken_as_resolved": "17%"}}}, "atoms_in_the_cell": {"Al": 18, "Hf": 17, "O": 61}, "density_g_per_cm3": 6.669, "youngs_modulus_gpa": 158.216, "mean_coordination": 5.486, "mean_bond_length_angstrom": 1.975, "formation_energy_ev_per_atom": -3.468, "bulk_modulus_gpa": 135.022, "shear_modulus_gpa": 60.633, "failures": [], "structure_from_the_learned_potential": {"cubic_cell_side_angstrom": 10.382, "positions_angstrom": {"Al": [[8.12, 7.354, 5.62], [7.99, 4.146, 4.573], [8.863, 1.927, 5.539], [3.919, 2.941, 3.436], [10.361, 8.866, 10.165], [9.65, 2.632, 9.405], [5.892, 9.054, 9.953], [1.228, 0.422, 8.031], [8.086, 0.208, 0.346], [6.602, 3.824, 0.326], [0.561, 0.255, 5.27], [3.895, 5.085, 0.796], [4.563, 10.188, 7.561], [6.921, 6.267, 1.216], [9.702, 4.826, 7.174], [4.497, 7.915, 2.044], [5.809, 9.265, 5.3], [5.34, 5.401, 8.57]], "Hf": [[9.651, 2.417, 2.566], [2.5, 8.643, 4.876], [5.894, 2.289, 6.207], [2.543, 5.684, 3.447], [5.18, 5.799, 5.575], [7.865, 8.663, 2.546], [9.893, 6.26, 3.476], [4.679, 2.037, 9.579], [1.199, 3.2, 5.523], [8.161, 0.085, 7.65], [7.958, 7.331, 8.516], [1.804, 2.859, 0.421], [6.236, 1.184, 2.708], [9.9, 5.433, 0.346], [2.446, 5.288, 8.399], [2.553, 0.072, 1.993], [3.093, 8.37, 9.364]], "O": [[10.206, 9.858, 8.662], [3.461, 3.759, 9.835], [6.265, 7.549, 5.28], [8.934, 8.171, 4.175], [4.061, 6.141, 9.632], [9.317, 4.212, 8.741], [8.577, 6.822, 1.899], [9.316, 3.689, 5.848], [6.171, 7.453, 2.384], [6.524, 6.204, 7.618], [8.221, 1.293, 1.844], [8.428, 1.394, 9.448], [7.661, 9.323, 9.31], [1.239, 7.271, 3.927], [3.012, 3.914, 2.017], [7.817, 2.313, 4.149], [1.648, 9.096, 0.402], [5.616, 4.986, 1.234], [5.359, 2.136, 4.309], [4.182, 5.068, 7.208], [10.361, 1.862, 4.41], [3.49, 6.794, 4.976], [4.448, 1.837, 7.496], [4.343, 4.685, 4.036], [7.748, 2.018, 6.958], [6.632, 9.914, 1.198], [1.115, 4.566, 7.057], [7.919, 4.915, 0.447], [3.612, 8.979, 3.079], [9.234, 0.245, 5.908], [6.234, 0.104, 6.571], [4.884, 8.551, 8.398], [4.12, 1.272, 2.53], [2.788, 2.671, 4.699], [4.357, 8.817, 0.556], [1.936, 7.138, 8.352], [4.138, 9.485, 5.851], [3.103, 1.3, 0.221], [1.522, 10.159, 3.796], [1.139, 1.623, 1.939], [5.94, 3.789, 9.085], [2.846, 10.114, 8.33], [8.206, 5.871, 4.646], [0.883, 1.934, 9.16], [6.608, 9.882, 3.815], [6.636, 7.261, 10.151], [9.243, 9.406, 1.086], [0.916, 4.75, 4.243], [1.053, 1.468, 6.609], [9.694, 7.213, 9.728], [5.977, 2.302, 0.886], [6.478, 4.172, 5.622], [9.119, 6.435, 6.97], [3.469, 6.504, 1.825], [8.985, 4.242, 3.023], [1.279, 9.344, 6.239], [10.031, 3.24, 0.686], [7.96, 8.57, 6.937], [1.291, 4.805, 9.948], [0.678, 5.789, 1.884], [5.552, 0.329, 9.199]]}}, "structure_relaxed_by_dft": {"cubic_cell_side_angstrom": 10.383, "positions_angstrom": {"Al": [[8.12, 7.359, 5.621], [7.986, 4.156, 4.566], [8.862, 1.934, 5.529], [3.917, 2.931, 3.453], [10.366, 8.855, 10.156], [9.666, 2.625, 9.394], [5.899, 9.053, 9.96], [1.232, 0.349, 7.96], [8.093, 0.204, 0.344], [6.609, 3.818, 0.308], [0.546, 0.277, 5.258], [3.887, 5.077, 0.803], [4.569, 10.19, 7.575], [6.923, 6.265, 1.214], [9.7, 4.829, 7.171], [4.495, 7.917, 2.061], [5.815, 9.276, 5.305], [5.331, 5.405, 8.566]], "Hf": [[9.65, 2.428, 2.557], [2.498, 8.654, 4.889], [5.892, 2.299, 6.222], [2.547, 5.684, 3.454], [5.187, 5.812, 5.587], [7.87, 8.663, 2.543], [9.897, 6.266, 3.482], [4.675, 2.032, 9.584], [1.192, 3.204, 5.521], [8.17, 0.087, 7.646], [7.953, 7.335, 8.514], [1.802, 2.841, 0.41], [6.244, 1.187, 2.713], [9.905, 5.434, 0.358], [2.437, 5.288, 8.403], [2.548, 0.076, 1.989], [3.109, 8.358, 9.376]], "O": [[10.204, 9.84, 8.653], [3.463, 3.757, 9.84], [6.271, 7.561, 5.275], [8.942, 8.171, 4.175], [4.053, 6.144, 9.635], [9.337, 4.212, 8.743], [8.576, 6.82, 1.898], [9.308, 3.7, 5.837], [6.17, 7.45, 2.38], [6.507, 6.211, 7.602], [8.236, 1.273, 1.849], [8.437, 1.39, 9.449], [7.666, 9.322, 9.308], [1.238, 7.264, 3.98], [3.012, 3.908, 2.02], [7.822, 2.325, 4.128], [1.651, 9.085, 0.405], [5.618, 4.981, 1.215], [5.365, 2.135, 4.318], [4.171, 5.065, 7.206], [10.359, 1.873, 4.397], [3.512, 6.812, 4.968], [4.438, 1.834, 7.503], [4.327, 4.672, 4.058], [7.755, 2.024, 6.954], [6.64, 9.909, 1.194], [1.111, 4.582, 7.05], [7.922, 4.917, 0.433], [3.599, 8.982, 3.093], [9.217, 0.239, 5.877], [6.234, 0.119, 6.571], [4.895, 8.548, 8.405], [4.123, 1.266, 2.538], [2.783, 2.635, 4.713], [4.367, 8.82, 0.571], [1.934, 7.143, 8.352], [4.143, 9.489, 5.86], [3.11, 1.288, 0.238], [1.494, 10.145, 3.801], [1.141, 1.628, 1.949], [5.934, 3.789, 9.07], [2.863, 10.114, 8.352], [8.203, 5.878, 4.642], [0.893, 1.908, 9.167], [6.599, 9.88, 3.809], [6.637, 7.264, 10.149], [9.25, 9.395, 1.076], [0.918, 4.731, 4.22], [0.972, 1.505, 6.627], [9.691, 7.208, 9.726], [5.989, 2.296, 0.879], [6.478, 4.173, 5.613], [9.107, 6.438, 6.97], [3.473, 6.504, 1.83], [8.988, 4.259, 3.012], [1.308, 9.428, 6.289], [10.032, 3.243, 0.682], [7.949, 8.577, 6.934], [1.303, 4.808, 9.97], [0.692, 5.816, 1.89], [5.559, 0.327, 9.2]]}}, "run_times": ["melt and quench on the learned potential PET-MAD-S 1.6 (with VASP's single points, to correct its pressure), 4 runs (96 to 99 atoms): 5,983 to 6,423 s each on 4 vCPUs (AMD EPYC).", "r²SCAN+rVV10 relaxation in VASP, 6 runs (96 to 99 atoms): 186 to 414 s each on 16 vCPUs (AMD EPYC, Intel Xeon).", "r²SCAN response to a field in VASP, 4 runs (96 to 99 atoms): 713 to 1,411 s each on 16 vCPUs (AMD EPYC, Intel Xeon).", "r²SCAN+rVV10 force constants in VASP, 4 runs (96 to 99 atoms): 509 to 709 s each on 16 vCPUs (AMD EPYC, Intel Xeon).", "r²SCAN+rVV10 elastic constants in VASP, 6 runs (96 to 99 atoms): 682 to 1,381 s each on 16 vCPUs (AMD EPYC, Intel Xeon).", "HSE06 levels in VASP, 4 runs (96 to 99 atoms): 112 to 274 s each on 16 vCPUs (AMD EPYC, Intel Xeon).", "r²SCAN optical spectrum in VASP, 4 runs (96 to 99 atoms): 355 to 711 s each on 16 vCPUs (AMD EPYC, Intel Xeon).", "melt and quench on the learned potential PET-MAD-S 1.6, 2 runs (96 atoms): 3,528 to 3,591 s each on 4 vCPUs (Intel Xeon)."]}